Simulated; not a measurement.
{"formula": "Ca2Pd3In5", "space_group": "Cmc2_1", "property": "plasma frequency and Fermi velocity", "method": {"name": "r²SCAN", "program": "The DFT code and BoltzTraP2 26.3.1", "known_error": "In our tests on 28 metals, its plasma frequencies missed the measured ones by 13% in the median and were mostly too high, most of all in the magnets Fe and FeSn, at 1.7 and 2.6 times the measured."}, "notes": ["BoltzTraP2 interpolated the bands from 1573 irreducible k-points. The sums over the Fermi surface are at 300 K, without spin–orbit coupling. The plasma frequency is Drude's, unscreened. All electrons are taken to have one mean free path λ, which isn't calculated. Correlations that make electrons heavier are left out."], "values": {"plasma_frequency_eV": 3.71, "rms_fermi_velocity_1e5_m_per_s": 5.08, "resistivity_times_mean_free_path_1e-16_ohm_m2": 19.3, "lowest_plasma_frequency_eV": 2.61, "highest_plasma_frequency_eV": 4.75, "resistivity_times_mean_free_path_along_best_axis_1e-16_ohm_m2": 12.2, "resistivity_times_mean_free_path_along_worst_axis_1e-16_ohm_m2": 37.8}, "structure": {"cell": {"a": 4.522, "b": 26.462, "c": 7.363}, "sites": [["Ca", "4a", 0, 0.0235, 0], ["Ca", "4a", 0, 0.3244, 0.0829], ["Pd", "4a", 0, 0.1096, 0.7578], ["Pd", "4a", 0, 0.2714, 0.5958], ["Pd", "4a", 0, 0.4522, 0.7855], ["In", "4a", 0, 0.0986, 0.3773], ["In", "4a", 0, 0.2063, 0.8892], ["In", "4a", 0, 0.2093, 0.2939], ["In", "4a", 0, 0.3752, 0.5228], ["In", "4a", 0, 0.4481, 0.1703]], "relaxed_in": "r²SCAN", "starting_structure": "a calculated one from the Alexandria database"}, "ground_state": {"method": "r²SCAN", "program": "dft", "energy_above_hull_meV_per_atom": 37, "magnetic_order": "none"}, "notes_on_the_results": {"notes": ["The plasma frequency is 4.75 eV along a, 3.45 along c and 2.61 along b, with a root mean square of 3.71. On their own k-mesh, these sums have 0.45 states per eV and atom at the Fermi level.", "The resistivity times λ is 12.2 × 10⁻¹⁶ Ω m² along a, 21.2 along c and 37.8 along b, with a harmonic mean of 19.3."]}, "run_times": {"this_property": ["r²SCAN single point with band energies, 10 runs (20 atoms, 120 k-points): from 21 s (bands at 43 k-points) to 5.5 min (bands at 787 k-points) on 16 vCPUs, summing to 21 min.", "BoltzTraP2, band interpolation and Boltzmann transport, 5 runs (20 atoms, 13 bands): from 3 s (43 irreducible k-points) to 19 s (1,573 irreducible k-points) on 4 vCPUs (AMD EPYC), summing to 40 s.", "Together these used 5.8 vCPU-hours."]}}